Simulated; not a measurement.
{"formula": "NaCaBr3", "space_group": "R-3", "property": "relaxed structure and formation energy", "method": {"name": "r²SCAN+rVV10", "program": "dft"}, "notes": ["A learned potential took the relaxation's first steps, and DFT finished it. No distortion of lower symmetry was looked for, except any that an order of spins or orbitals brings, so the crystal may be unstable against one.", "The hull is built from a list of measured and predicted phases of these elements, in the same method. Most of those were relaxed by a learned potential and then loosely by DFT, which in a few left the potential's cell as it was.", "The formation energy is relative to bcc Na, fcc Ca and solid Br₂.", "The gap of a halide in r²SCAN+rVV10 is typically 25 to 35% too narrow, by our tests."], "structure": {"cell": {"a": 7.301, "c": 19.821}, "sites": [["Na", "6c", 0, 0, 0.1486], ["Ca", "6c", 0, 0, 0.3434], ["Br", "18f", 0.0105, 0.314, 0.2505]], "relaxed_in": "r²SCAN+rVV10", "before_relaxation": {"source": "a calculated one, made by putting other elements into a structure from the Materials Project or the Crystallography Open Database and relaxing it with the learned potential PET-OMat", "space_group": "R-3", "cell": {"a": 7.382, "c": 20.606}, "sites": [["Na", "6c", 0, 0, 0.1491], ["Ca", "6c", 0, 0, 0.342], ["Br", "18f", 0.0141, 0.3153, 0.2518]]}}, "values": {"formation_energy_eV_per_atom": -2.093, "energy_above_hull_meV_per_atom": 6, "cohesive_energy_eV_per_atom": 3.65, "band_gap_eV": 5.32, "gap_is_direct": true, "least_direct_gap_eV": 5.32, "density_g_per_cm3": 3.3, "volume_Å3_per_atom": 30.5, "magnetic_order": "none", "dimensions_of_bonding": 3, "is_polar": false, "nearest_neighbours_Å": {"Ca–Br": 2.86, "Na–Br": 2.89}, "neighbours": {"Na": "6 Br (3 at 2.89 and 3 at 3.03 Å) [NaBr₆ octahedron, angles 80 to 101°]", "Ca": "6 Br (3 at 2.86 and 3 at 2.91 Å) [CaBr₆ octahedron, angles 84 to 97°]", "Br": "2 Ca at 2.86 and 2.91 Å and 2 Na at 2.89 and 3.03 Å"}, "shortest_distances_of_other_pairs_Å": {"Na–Ca": 3.86}, "lowest_mixture_of_other_formulas": [{"formula": "CaBr2", "space_group": "R-3m", "share_of_atoms": 0.6, "formation_energy_eV_per_atom": -2.298, "structure_is_from": "Alexandria"}, {"formula": "NaBr", "space_group": "Fm-3m", "share_of_atoms": 0.4, "formation_energy_eV_per_atom": -1.8, "structure_is_from": "the Materials Project"}], "energy_above_that_mixture_meV_per_atom": 6}, "notes_on_the_results": {"notes": ["Through its 6 Br, Na shares a face with 1 Ca, edges with 3 Na, and corners with 9 Ca. Through its 6 Br, Ca shares a face with 1 Na, edges with 3 Ca, and corners with 9 Na.", "The CaBr₂ in the mixture lies 7 meV per atom below a measured form, which is in space group Pnnm (COD 4031227).", "Another structure of this formula, one built by analogy with a form of KCaBr₃, in space group Cmcm, lies 8 meV per atom above the crystal.", "No moments survive from a start with parallel spins.", "The band gap is direct, at Γ."], "on_the_method": {"known_error": "On compounds with a large volume per atom in our tests, it missed measured formation enthalpies by 0.06 eV per atom and volumes by 1.7% on average. Its competing phases and elements may have used any of our builds. Put on one zero, their energies agreed within 0.13 meV per atom in nine of ten, but about one magnetic run in fifty ended in another state."}}, "run_times": {"relaxation_and_ground_state": ["The learned potential PET-MAD, first guess at the structure, which DFT may not use (10 atoms): 11 s on 4 vCPUs (AMD EPYC).", "r²SCAN+rVV10 single point, 2 runs (10 atoms): 9 s (3×3×3 k-mesh, spin-polarised) and 11 s (5×5×5 k-mesh) on 4 vCPUs.", "r²SCAN+rVV10 relaxation (10 atoms, 3×3×3 k-mesh, 5 steps): 12 s on 4 vCPUs (AMD EPYC).", "r²SCAN+rVV10 single point with band energies, 2 runs (10 atoms, 50 k-points): 4 s (bands at 3 k-points) and 12 s (bands at 40 k-points) on 4 vCPUs.", "Together these used 3.9 vCPU-minutes."]}}